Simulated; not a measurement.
{"formula": "SrNb2O6", "space_group": "P2_1/c", "property": "point defect", "of": {"defect": "O vacancy", "site": ["O", "4e", 0.2486, 0.1408, 0.3711]}, "method": {"name": "DD-RSH-CAM supercell at one k-point, with the atoms held where r²SCAN left them after a search in PBEsol, and corrected for its size", "program": "VASP 6.6.1, with our DFT code for the band gap and the permittivities, and pydefect 0.10.1 for the correction", "known_error": "Seven anion vacancies' levels were 0.2 eV from measured ones on average."}, "notes": ["The remaining notes are on the crystal's structure and ground state.", "In a wide-gap oxide of Ti, V, Nb, Ta, Mo or W, the gap in r²SCAN is typically 0 to 15% below the measured edge of absorption, by our tests."], "caution": "Some of these results are doubtful; see the notes after them.", "structure": {"cell": {"a": 7.717, "b": 5.601, "c": 11.046, "beta": 90.32}, "sites": [["Sr", "4e", 0.2499, 0.0352, 0.0391], ["Nb", "4e", 0.0122, 0.5258, 0.144], ["Nb", "4e", 0.4765, 0.0336, 0.3573], ["O", "4e", 0.0336, 0.7187, 0.9743], ["O", "4e", 0.0483, 0.6373, 0.712], ["O", "4e", 0.2486, 0.1408, 0.3711], ["O", "4e", 0.2508, 0.0328, 0.6462], ["O", "4e", 0.4491, 0.6421, 0.7129], ["O", "4e", 0.4668, 0.7195, 0.9743]], "relaxed_in": "r²SCAN", "starting_structure": "a measured one from the Crystallography Open Database"}, "values": {"host_band_gap_eV": 5.62, "stable_charges": [2, 1, 0], "further_charges_may_be_stable": true, "transition_levels": [{"charges": "+2/+1", "above_valence_band_eV": 4.92, "below_conduction_band_eV": 0.69}, {"charges": "+1/0", "above_valence_band_eV": null, "below_conduction_band_eV": null}]}, "ground_state": {"method": "r²SCAN", "program": "our DFT code", "energy_above_hull_meV_per_atom": 0, "magnetic_order": "none"}, "notes_on_the_results": {"notes": ["Charges from +2 to 0 were calculated, in a supercell of 72 atoms whose images lie 9.5 Å apart. There, at one mean-value k-point, away from Γ, VASP relaxed eight defect structures with PBEsol, and then, with r²SCAN, the best at each charge that the defect held. A relaxation stops, often at its first step in the second functional, once it is predicted to gain under 4 meV more in the first or 8 meV in the second, and that gain is counted. One that runs out of steps may have up to 50 meV left. The size correction (after Kumagai and Oba) uses a static permittivity of 16 to 51 by axis. Of three sites it is on the one that is lowest at a charge of +2, by 0.52 and 0.79 eV in PBEsol. Its other charges were started only there, and on another site its levels may differ. Of the six sites that O has, only three were calculated.", "VASP then ran DD-RSH-CAM on two of the defect's structures and on the perfect cell, with the atoms held. Those are the states that were stable in r²SCAN or might become so, and the hybrid hasn't tested any other charge. The valence-band top is the perfect cell's highest level, moved by r²SCAN's step from its k-point to the true top, and the gap of 5.6 eV is DD-RSH-CAM's by our DFT code. DD-RSH-CAM's share of exact exchange falls from 100% at short range to 21% at long range, which is the inverse of the crystal's electronic permittivity, and is half way between at 0.3 Å. Where a band edge is made of d levels whose shell isn't full, DD-RSH-CAM's gap can be far too wide: by 1 to 3 eV in the monoxides from MnO to NiO (Liu et al., 2020, J. Phys.: Condens. Matter 32, 015502). In our tests it is 0.7 eV too wide in TiO₂, whose shell is empty, and in LiCoO₂, whose cobalt has no moment, it is 6.5 eV where HSE06 gives 4.2.", "As the Fermi level rises through the gap, the defect's charge goes from +2 to +1, then 0. (+2/+1) lies 4.92 eV above the valence-band top and 0.69 eV below the conduction-band bottom. (+1/0) isn't settled: at a charge of 0, a further electron may well be held like the one before it, but this method can't show by how much. It isn't known whether the defect can turn negative.", "Counting from the valence-band top, the study from r²SCAN's energies, in HSE06's gap of 4.5 eV, has (+2/+1) at 4.08 eV; (+1/0) not settled. That puts (+2/+1) 0.45 eV below HSE06's conduction-band bottom. That study's energy at a charge of +1 isn't plain r²SCAN's, whose self-interaction tends to spread a carrier. The trapped electron's energy is taken from its orbital, as calculated in the same structure without that carrier.", "At a charge of +2, its 2 nearest Nb (at first 1.87 to 2.12 Å away) move by 0.2 to 0.4 Å outwards. At a charge of +1, with one unpaired electron and 67% of the atoms' spin on two Nb, its 2 nearest Nb (at first 1.87 to 2.12 Å away) move by 0.1 to 0.4 Å outwards.", "At a charge of +2, DD-RSH-CAM leaves a force of 1.1 eV/Å, net of any in the perfect cell, on an atom, so that state might gain up to some tenths of an eV by relaxing. With self-interaction taken out, the study in r²SCAN traps an electron 0.45 eV from the conduction-band bottom, at a charge of +1. Methods can differ by half an eV or more on such a carrier, even on one structure."]}, "run_times": {"this_property": ["Our DFT code, r²SCAN DFPT permittivity and Born charges with their ground state (36 atoms, 24 k-points, further k-points of its own for the field's response): 39 s on 16 vCPUs (AMD EPYC).", "Our DFT code, RPA@r²SCAN dielectric matrix at one q-point with its ground state (36 atoms, 2 k-points, 1,992 empty bands, 150 eV screening cutoff): 88 s on 16 vCPUs (AMD EPYC).", "Our DFT code, DD-RSH-CAM single point (36 atoms, 18 k-points): 3.2 min on 16 vCPUs (AMD EPYC).", "Our DFT code, r²SCAN single point, 2 runs (36 atoms): 22 s (24 k-points) and 54 s (90 k-points) on 4 vCPUs (Intel Xeon 6975P-C).", "Our DFT code, HSE06 single point (36 atoms, 18 k-points): 1.7 min on 16 vCPUs (AMD EPYC 9R45).", "Our DFT code, r²SCAN single point with band energies (36 atoms, 48 k-points, bands at 4 k-points): 35 s on 4 vCPUs (Intel Xeon 6975P-C).", "Our DFT code, r²SCAN DFPT Γ-point phonons, permittivity and Born charges with their ground state (36 atoms, 24 k-points, further k-points of its own for the field's response): 7 s on one H100 GPU.", "pydefect, finite-size charge corrections, 11 runs: 2 to 5 s each on 4 vCPUs (AMD EPYC), summing to 28 s.", "Its runs, timed or not, include those on the perfect crystal, and the semilocal search for the defect's structures."]}}